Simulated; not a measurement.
{"formula": "InGa7As8", "space_group": "F-43m", "property": "band gap under pressure", "method": {"name": "r²SCAN, from cells of slightly less and more volume with the shape and atoms relaxed, at 0 K", "program": "dft", "known_error": "In our tests of r²SCAN on nine mostly stiff crystals without moments, the gap's dE/d ln V was on average 1.0 eV from the measured one and its dE/dP 7 meV per GPa, though a soft crystal's error per GPa can be many times that."}, "structure": {"cell": {"a": 11.448}, "sites": [["In", "4a", 0, 0, 0], ["Ga", "4b", 0.5, 0.5, 0.5], ["Ga", "24g", 0.0001, 0.25, 0.25], ["As", "16e", 0.1298, 0.1298, 0.1298], ["As", "16e", 0.625, 0.625, 0.625]], "relaxed_in": "r²SCAN", "starting_structure": "an ordered model of a disordered alloy, made by putting other elements into a structure from the Materials Project or the Crystallography Open Database and relaxing it with the learned potential PET-OMat"}, "values": {"gap_slope_with_pressure_meV_per_GPa": 99.7, "gap_slope_with_log_volume_eV": -6.97, "least_direct_gap_slope_with_log_volume_eV": null, "hydrostatic_bulk_modulus_GPa": 69.9}, "ground_state": {"method": "r²SCAN", "program": "dft", "energy_above_hull_meV_per_atom": 14, "band_gap_eV": 0.68, "magnetic_order": "none"}, "notes_on_the_results": {"notes": ["With 2% less and more volume (steps of 0.02 in ln V), and the shape and atoms relaxed, the pressure changes by +1.46 and −1.33 GPa, which is a bulk modulus of 69.9 GPa.", "The r²SCAN gap changes by +139 meV when squeezed and by −139 meV when stretched, so dE/d ln V is −6.97 eV and dE/dP is 99.7 meV per GPa.", "The least direct gap is given no slope, since the cell folds the bands of a smaller one.", "The remaining notes are on the crystal's structure and ground state.", "At its size, the gap in r²SCAN is typically 20 to 40% too narrow, by our tests, and can be under half the real one."]}, "run_times": {"this_property": ["r²SCAN relaxation in a fixed cell, 3 runs (16 atoms, 5×5×5 k-mesh, 3 steps): 12 to 16 s each on 16 vCPUs (AMD EPYC), summing to 41 s.", "r²SCAN single point with band energies, 3 runs (16 atoms, 4×4×4 k-mesh, bands at 8 k-points): 25 to 28 s each on 4 vCPUs (Intel Xeon), summing to 81 s.", "Together these used 16 vCPU-minutes."]}}